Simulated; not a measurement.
{"material": "amorphous Ga₀.₉Si₀.₁O₁.₅₅ on monolayer MoTe₂", "family": "amorphous insulators on monolayer channels", "design": {"channel": "MoTe2", "host": "Ga", "guest": "Si", "share": 0.1, "nitrogen": 0}, "what": "one periodic stack of amorphous Ga₀.₉Si₀.₁O₁.₅₅ and monolayer MoTe₂, with two interfaces", "formula": "Ga60Mo12H8O108Si7Te24", "method": "A stack is periodic, with one perfect trigonal prismatic sheet of 12 formula units between the two faces of a film of the insulator. The film was melted and quenched alone by the learned potential PET-MAD, with every mass set to 25 u, and four hydrogens on each face, which extra anions balance (two H₂O in an oxide). Restraints kept it within 21 Å, the anions apart, and each hydrogen on an anion near its face. That potential, with D3's dispersion, laid the sheet on the film and set the stack's height. Then r²SCAN+rVV10 relaxed its atoms for up to about eight steps at Γ, and r²SCAN at one other k-point lined up the sheet and the film's middle by the potentials at their atoms. The insulator's edges are medians over 6 cells of the glass alone, which PET-MAD quenched and r²SCAN relaxed. They are from PBE0 with 1/ε∞ of exact exchange, in one snapshot of PET-MAD's zero-point and 300 K vibrations. The sheet is cut from the 2H crystal, as r²SCAN+rVV10 relaxes that. Its edges are the free sheet's in HSE06, each moved as spin–orbit coupling moves r²SCAN's. The code is our DFT code, but for the crystal, the spin–orbit shifts and the glass's ε∞, which are VASP's.", "check_against_measurements": {"summary": "This method failed its check, against 20 barriers for holes by photoemission on MoS₂ and WS₂ of one or more layers. A change of insulator was 1.31 eV off (root mean square), where 0.5 was allowed and predicting no change gives 1.28. The values were 1.0 eV off, and the worst, one each of TiO₂ and ZnO, 2.5 eV. Three changes of channel on silica were 0.95 eV off, against 0.57. Six conduction edges by internal photoemission were from 0.4 eV too low to 1.4 eV too high. These figures are from before hydrogen was tethered to the anions in the melt. The channel's gap, which the barrier for electrons subtracts, is unchecked, as are the density, the permittivity and the bonds.", "properties": {}}, "caveats": ["The barriers rest on the dipoles of the film's faces, which the potential and the assumed amount of hydrogen set, and the standard errors leave that out. The potential feels no long-range field, and nothing keeps a film unpolarised. So a stack's barriers are for the film's middle, between faces whose own can differ by 2 eV. An insulator that is grown on a sheet may meet it quite differently, and its screening of the sheet's gap isn't included.", "A stack has a gap if r²SCAN gives it over 0.3 eV at its one k-point. The others are averaged in, and the mean is unsound if they are the majority.", "By our own rule, a cell is partly crystallised if its cations' strongest Bragg peak is over half a perfect crystal's. Glassy ones have 0.15 to 0.4 of it, and some lie between.", "The hybrid's gaps of these glasses can miss those of real films by about 2 eV either way. Silica's is 9.9 eV against a measured 8.9 (Afanas'ev and Stesmans, 2000).", "The quick quench leaves defects in some films, such as molecules of water, or silicon with under four anions."], "this_stack": {"electron_barrier_ev": 0.618, "hole_barrier_ev": 3.174, "r2scan_gap_at_one_k_point_ev": 1.488}, "mean_of_all_stacks": {"electron_barrier_ev": -0.039, "hole_barrier_ev": 3.83, "percent_with_a_gap": 93.75}, "partly_crystallised": false, "strongest_bragg_peak_of_the_cations": 0.179, "closest_pair_across_without_hydrogen": {"atoms": "Te–Ga", "angstrom": 2.85}, "hydrogens_on_no_anion": 0, "oxygens_with_two_or_more_hydrogens": 0, "silicons_with_under_four_anions": 0, "quench_ps": 15.0, "structure_from_learned_potential": {"lattice_angstrom": [[12.271, 0.0, 0.0], [-6.135, 10.627, 0.0], [0.0, 0.0, 26.329]], "sites_fractional": [["Mo", 0.1428, 0.6757, 0.0791], ["Te", 0.8089, 0.343, 0.0099], ["Te", 0.8079, 0.3421, 0.1473], ["Mo", 0.3085, 0.0096, 0.0783], ["Te", 0.9762, 0.6766, 0.0108], ["Te", 0.9759, 0.6759, 0.147], ["Mo", 0.1427, 0.1759, 0.0784], ["Te", 0.8094, 0.8415, 0.011], ["Te", 0.8085, 0.8434, 0.147], ["Mo", 0.3073, 0.5074, 0.0791], ["Te", 0.9762, 0.1767, 0.01], ["Te", 0.9758, 0.1755, 0.1469], ["Mo", 0.4752, 0.8421, 0.0785], ["Te", 0.1421, 0.5081, 0.011], ["Te", 0.1416, 0.5087, 0.1476], ["Mo", 0.4753, 0.3443, 0.0773], ["Te", 0.142, 0.0088, 0.0098], ["Te", 0.1428, 0.0102, 0.1471], ["Mo", 0.6425, 0.6757, 0.0788], ["Te", 0.3079, 0.3427, 0.0096], ["Te", 0.3091, 0.3419, 0.1468], ["Mo", 0.8099, 0.0097, 0.0779], ["Te", 0.4743, 0.6734, 0.0112], ["Te", 0.4743, 0.6736, 0.1464], ["Mo", 0.6417, 0.1782, 0.0783], ["Te", 0.3087, 0.8421, 0.0101], ["Te", 0.3099, 0.8438, 0.1471], ["Mo", 0.8089, 0.5093, 0.0789], ["Te", 0.4748, 0.176, 0.0094], ["Te", 0.4742, 0.179, 0.1453], ["Mo", 0.9764, 0.8434, 0.0791], ["Te", 0.6436, 0.5104, 0.0097], ["Te", 0.6415, 0.5088, 0.147], ["Mo", 0.975, 0.3425, 0.0791], ["Te", 0.6414, 0.0113, 0.011], ["Te", 0.6438, 0.011, 0.1451], ["Ga", 0.1188, 0.7237, 0.6404], ["O", 0.5247, 0.0693, 0.2361], ["O", 0.3781, 0.3068, 0.8563], ["O", 0.2633, 0.5009, 0.5662], ["O", 0.5275, 0.5872, 0.3016], ["Ga", 0.5361, 0.0329, 0.7163], ["O", 0.6254, 0.9759, 0.4243], ["Ga", 0.9576, 0.2539, 0.5754], ["O", 0.3637, 0.6897, 0.8914], ["O", 0.5536, 0.6132, 0.5164], ["O", 0.8624, 0.512, 0.5087], ["O", 0.1916, 0.9931, 0.528], ["O", 0.0807, 0.2587, 0.405], ["O", 0.974, 0.8063, 0.33], ["O", 0.0202, 0.0151, 0.3785], ["Ga", 0.565, 0.8986, 0.6169], ["O", 0.2917, 0.4419, 0.3642], ["Ga", 0.6201, 0.1561, 0.5526], ["Ga", 0.9869, 0.2536, 0.6878], ["O", 0.337, 0.2475, 0.3983], ["O", 0.2822, 0.7705, 0.3924], ["O", 0.0336, 0.8467, 0.4294], ["Ga", 0.9238, 0.5826, 0.7411], ["O", 0.574, 0.1859, 0.7393], ["O", 0.3486, 0.1367, 0.6342], ["O", 0.8076, 0.8805, 0.4387], ["Ga", 0.9356, 0.6785, 0.4675], ["Si", 0.6425, 0.5471, 0.4243], ["O", 0.4606, 0.7609, 0.5756], ["O", 0.8854, 0.4655, 0.6193], ["O", 0.9657, 0.921, 0.7904], ["Ga", 0.8203, 0.3451, 0.4971], ["O", 0.7632, 0.6881, 0.266], ["O", 0.7845, 0.4346, 0.7104], ["O", 0.9526, 0.0905, 0.6972], ["Ga", 0.4779, 0.2932, 0.6096], ["O", 0.8855, 0.0735, 0.5802], ["Ga", 0.3523, 0.7588, 0.7086], ["Ga", 0.5809, 0.7626, 0.2996], ["O", 0.1102, 0.9876, 0.7063], ["O", 0.3819, 0.9055, 0.7433], ["Ga", 0.852, 0.5588, 0.5758], ["O", 0.0723, 0.3163, 0.5199], ["O", 0.7246, 0.8495, 0.337], ["Ga", 0.3175, 0.6684, 0.8205], ["O", 0.368, 0.2466, 0.5026], ["O", 0.1812, 0.1984, 0.5856], ["O", 0.2219, 0.8, 0.505], ["O", 0.8295, 0.0911, 0.4873], ["Ga", 0.0176, 0.1408, 0.3369], ["Ga", 0.4631, 0.8439, 0.4027], ["O", 0.2255, 0.2543, 0.6786], ["O", 0.0937, 0.6002, 0.9018], ["Ga", 0.9974, 0.4759, 0.4085], ["O", 0.0347, 0.7207, 0.7], ["Ga", 0.2457, 0.3547, 0.6156], ["O", 0.2389, 0.7713, 0.826], ["Ga", 0.0723, 0.6798, 0.8469], ["Ga", 0.3578, 0.9357, 0.8139], ["O", 0.3705, 0.0925, 0.8079], ["O", 0.9372, 0.0022, 0.2794], ["O", 0.249, 0.6897, 0.6502], ["O", 0.3886, 0.4387, 0.7564], ["O", 0.0024, 0.5573, 0.7959], ["O", 0.4228, 0.3967, 0.584], ["Si", 0.7701, 0.0071, 0.5371], ["O", 0.5191, 0.374, 0.674], ["Ga", 0.3423, 0.9671, 0.3347], ["O", 0.5547, 0.4216, 0.4594], ["Ga", 0.2133, 0.6985, 0.4553], ["Ga", 0.7367, 0.7031, 0.5248], ["O", 0.8495, 0.6785, 0.7574], ["O", 0.0074, 0.4933, 0.7041], ["O", 0.2688, 0.8183, 0.2958], ["Ga", 0.5078, 0.8538, 0.8831], ["O", 0.8235, 0.2674, 0.5565], ["O", 0.4994, 0.796, 0.812], ["Ga", 0.3192, 0.967, 0.502], ["Ga", 0.1789, 0.0936, 0.6452], ["O", 0.4875, 0.7622, 0.6747], ["Ga", 0.3702, 0.0052, 0.6147], ["O", 0.7383, 0.6099, 0.5778], ["O", 0.855, 0.1133, 0.3637], ["O", 0.6286, 0.8489, 0.9207], ["O", 0.559, 0.6097, 0.4108], ["O", 0.5786, 0.3728, 0.7842], ["O", 0.0697, 0.3243, 0.6275], ["O", 0.5803, 0.2499, 0.3966], ["O", 0.0293, 0.9664, 0.6107], ["O", 0.7651, 0.6402, 0.4584], ["O", 0.2742, 0.6264, 0.7521], ["Ga", 0.7572, 0.9592, 0.3958], ["Ga", 0.2797, 0.1622, 0.3367], ["Ga", 0.0411, 0.0579, 0.748], ["Ga", 0.3493, 0.6321, 0.617], ["Si", 0.0071, 0.9037, 0.8486], ["O", 0.7063, 0.8517, 0.5314], ["O", 0.2059, 0.8896, 0.6205], ["Ga", 0.1037, 0.4975, 0.7623], ["O", 0.0623, 0.1028, 0.4828], ["Ga", 0.5586, 0.2008, 0.2781], ["O", 0.5734, 0.8539, 0.2481], ["O", 0.1835, 0.4977, 0.8284], ["Ga", 0.853, 0.8325, 0.3027], ["O", 0.0341, 0.6295, 0.4336], ["Ga", 0.5236, 0.7459, 0.5124], ["O", 0.1471, 0.013, 0.8636], ["Ga", 0.6952, 0.6598, 0.7719], ["Ga", 0.8543, 0.2518, 0.3338], ["O", 0.4263, 0.7541, 0.4634], ["O", 0.3455, 0.5025, 0.6558], ["Ga", 0.5741, 0.1023, 0.4229], ["Ga", 0.4793, 0.4334, 0.815], ["O", 0.0133, 0.7003, 0.5863], ["O", 0.6172, 0.6193, 0.7059], ["O", 0.6967, 0.2175, 0.3135], ["O", 0.6261, 0.3804, 0.2895], ["O", 0.923, 0.3336, 0.4489], ["O", 0.4821, 0.9877, 0.3645], ["Si", 0.6395, 0.896, 0.786], ["O", 0.8434, 0.8306, 0.6787], ["Ga", 0.6668, 0.7845, 0.6882], ["O", 0.5983, 0.5942, 0.8265], ["Si", 0.0577, 0.9067, 0.3721], ["Ga", 0.9659, 0.8224, 0.7144], ["O", 0.498, 0.9908, 0.6488], ["Ga", 0.4543, 0.2407, 0.4436], ["Ga", 0.9644, 0.9382, 0.4614], ["O", 0.0912, 0.3451, 0.7416], ["Ga", 0.7, 0.363, 0.3529], ["Si", 0.2025, 0.4527, 0.5101], ["O", 0.6065, 0.269, 0.594], ["O", 0.1799, 0.2131, 0.3102], ["Ga", 0.0656, 0.8664, 0.5681], ["O", 0.4419, 0.0292, 0.5522], ["Si", 0.876, 0.4034, 0.6725], ["O", 0.8652, 0.401, 0.3612], ["Ga", 0.6552, 0.5458, 0.2991], ["O", 0.6544, 0.2105, 0.4846], ["Ga", 0.8912, 0.974, 0.638], ["Ga", 0.5423, 0.2162, 0.8095], ["Ga", 0.4446, 0.5756, 0.3625], ["O", 0.1667, 0.1844, 0.7856], ["O", 0.6422, 0.226, 0.8598], ["O", 0.396, 0.1298, 0.3047], ["O", 0.6957, 0.814, 0.7597], ["O", 0.2089, 0.9853, 0.3579], ["O", 0.6407, 0.9854, 0.7421], ["Ga", 0.1608, 0.4258, 0.3183], ["Ga", 0.2282, 0.3198, 0.742], ["O", 0.0065, 0.2856, 0.3037], ["O", 0.1232, 0.5242, 0.3626], ["O", 0.469, 0.972, 0.8668], ["Ga", 0.2652, 0.1536, 0.8331], ["O", 0.9936, 0.767, 0.8538], ["Ga", 0.4652, 0.4861, 0.6915], ["Ga", 0.2017, 0.1473, 0.5235], ["O", 0.7109, 0.9072, 0.6403], ["O", 0.9305, 0.8057, 0.5155], ["Ga", 0.9821, 0.2108, 0.4621], ["O", 0.2984, 0.4142, 0.4794], ["O", 0.8425, 0.259, 0.6762], ["O", 0.1727, 0.5385, 0.4748], ["O", 0.7323, 0.9779, 0.8315], ["O", 0.4115, 0.0671, 0.4488], ["O", 0.6907, 0.5147, 0.3703], ["O", 0.2561, 0.5705, 0.2818], ["Ga", 0.2548, 0.6744, 0.3322], ["O", 0.6493, 0.0154, 0.5607], ["Ga", 0.7673, 0.9068, 0.8838], ["Ga", 0.613, 0.3452, 0.7184], ["O", 0.9091, 0.9083, 0.8898], ["O", 0.4524, 0.7312, 0.3494], ["Ga", 0.4516, 0.4326, 0.5146], ["Ga", 0.2478, 0.3263, 0.4156], ["H", 0.5703, 0.0295, 0.2491], ["H", 0.4944, 0.8056, 0.2306], ["H", 0.8827, 0.0187, 0.2586], ["H", 0.2827, 0.8231, 0.2596], ["H", 0.6034, 0.1402, 0.8725], ["H", 0.0183, 0.5524, 0.9208], ["H", 0.2898, 0.679, 0.9095], ["H", 0.1369, 0.4924, 0.8591]]}, "structure_after_r2scan": {"lattice_angstrom": [[12.271, 0.0, 0.0], [-6.135, 10.627, 0.0], [0.0, 0.0, 26.329]], "sites_fractional": [["Mo", 0.1681, 0.6892, 0.0893], ["Te", 0.8362, 0.3589, 0.0206], ["Te", 0.8384, 0.3599, 0.1588], ["Mo", 0.3352, 0.0231, 0.0918], ["Te", 0.0017, 0.6913, 0.0215], ["Te", 0.0021, 0.6909, 0.1581], ["Mo", 0.1716, 0.1906, 0.0903], ["Te", 0.8366, 0.8582, 0.0207], ["Te", 0.8353, 0.8588, 0.1573], ["Mo", 0.3314, 0.5197, 0.0896], ["Te", 0.0047, 0.1915, 0.0213], ["Te", 0.0027, 0.1911, 0.1573], ["Mo", 0.5032, 0.8586, 0.0896], ["Te", 0.1683, 0.5233, 0.0208], ["Te", 0.167, 0.5228, 0.1584], ["Mo", 0.502, 0.3615, 0.0904], ["Te", 0.1715, 0.0244, 0.022], ["Te", 0.1678, 0.0234, 0.1597], ["Mo", 0.671, 0.6912, 0.089], ["Te", 0.3352, 0.3566, 0.0208], ["Te", 0.334, 0.3577, 0.1596], ["Mo", 0.8357, 0.0246, 0.0886], ["Te", 0.5002, 0.6885, 0.0219], ["Te", 0.5009, 0.6861, 0.1557], ["Mo", 0.6727, 0.1949, 0.0899], ["Te", 0.3359, 0.8586, 0.0218], ["Te", 0.334, 0.8528, 0.1578], ["Mo", 0.835, 0.5236, 0.0897], ["Te", 0.5016, 0.1918, 0.0231], ["Te", 0.5073, 0.1971, 0.1577], ["Mo", 0.0031, 0.859, 0.0898], ["Te", 0.6687, 0.5239, 0.0208], ["Te", 0.6704, 0.5269, 0.1581], ["Mo", 0.0018, 0.3583, 0.0893], ["Te", 0.6689, 0.0273, 0.0213], ["Te", 0.6724, 0.0275, 0.157], ["Ga", 0.1158, 0.7234, 0.6394], ["O", 0.4707, 0.0233, 0.2564], ["O", 0.3728, 0.3006, 0.8531], ["O", 0.257, 0.4961, 0.5658], ["O", 0.5192, 0.584, 0.3002], ["Ga", 0.5323, 0.0279, 0.7144], ["O", 0.617, 0.9742, 0.4205], ["Ga", 0.9511, 0.25, 0.5736], ["O", 0.3611, 0.6893, 0.8913], ["O", 0.5495, 0.6102, 0.5139], ["O", 0.8571, 0.5101, 0.5067], ["O", 0.1896, 0.9931, 0.5271], ["O", 0.0723, 0.255, 0.4029], ["O", 0.9727, 0.8076, 0.3257], ["O", 0.0239, 0.0174, 0.3755], ["Ga", 0.5616, 0.8951, 0.6144], ["O", 0.2839, 0.447, 0.3672], ["Ga", 0.6136, 0.1507, 0.5488], ["Ga", 0.9829, 0.2509, 0.6861], ["O", 0.329, 0.2453, 0.3965], ["O", 0.2719, 0.7514, 0.3911], ["O", 0.0378, 0.849, 0.4241], ["Ga", 0.9206, 0.5794, 0.7399], ["O", 0.5689, 0.1814, 0.7364], ["O", 0.3448, 0.1338, 0.6315], ["O", 0.8078, 0.884, 0.4357], ["Ga", 0.9326, 0.6794, 0.4635], ["Si", 0.6372, 0.544, 0.4209], ["O", 0.4572, 0.756, 0.5739], ["O", 0.8782, 0.4627, 0.6175], ["O", 0.9644, 0.9142, 0.7857], ["Ga", 0.8138, 0.3431, 0.4951], ["O", 0.7526, 0.6941, 0.2647], ["O", 0.7811, 0.4307, 0.7092], ["O", 0.949, 0.0879, 0.6946], ["Ga", 0.4729, 0.2901, 0.6068], ["O", 0.8808, 0.07, 0.5778], ["Ga", 0.3486, 0.7536, 0.7074], ["Ga", 0.5807, 0.7604, 0.2982], ["O", 0.1075, 0.9852, 0.7032], ["O", 0.3784, 0.9006, 0.7414], ["Ga", 0.8488, 0.5581, 0.5734], ["O", 0.0664, 0.3126, 0.5185], ["O", 0.7231, 0.8486, 0.3366], ["Ga", 0.314, 0.6654, 0.8206], ["O", 0.3645, 0.246, 0.5005], ["O", 0.1779, 0.1959, 0.5834], ["O", 0.2075, 0.7958, 0.5008], ["O", 0.8241, 0.0881, 0.4846], ["Ga", 0.0089, 0.1409, 0.3353], ["Ga", 0.4519, 0.8393, 0.3996], ["O", 0.221, 0.2507, 0.6764], ["O", 0.0907, 0.5963, 0.9013], ["Ga", 0.9807, 0.4668, 0.4027], ["O", 0.0315, 0.7192, 0.6992], ["Ga", 0.2404, 0.3514, 0.6138], ["O", 0.2338, 0.7664, 0.8244], ["Ga", 0.0678, 0.6734, 0.8465], ["Ga", 0.3521, 0.9306, 0.8118], ["O", 0.3645, 0.0872, 0.8049], ["O", 0.9391, 0.0067, 0.2796], ["O", 0.2449, 0.6865, 0.649], ["O", 0.385, 0.4342, 0.7539], ["O", 0.0004, 0.5541, 0.7941], ["O", 0.4197, 0.3954, 0.5817], ["Si", 0.7661, 0.0036, 0.5342], ["O", 0.5159, 0.3709, 0.6712], ["Ga", 0.3543, 0.9799, 0.317], ["O", 0.5515, 0.419, 0.4568], ["Ga", 0.1992, 0.6898, 0.4529], ["Ga", 0.7342, 0.7023, 0.5206], ["O", 0.8424, 0.6714, 0.7555], ["O", 0.0048, 0.4914, 0.702], ["O", 0.2545, 0.8079, 0.2934], ["Ga", 0.5037, 0.8532, 0.8834], ["O", 0.8175, 0.264, 0.5544], ["O", 0.4961, 0.7917, 0.8122], ["Ga", 0.3125, 0.9622, 0.4998], ["Ga", 0.175, 0.0893, 0.6423], ["O", 0.4841, 0.7589, 0.6733], ["Ga", 0.368, 0.0029, 0.6126], ["O", 0.7374, 0.6124, 0.5746], ["O", 0.8446, 0.1116, 0.3605], ["O", 0.6257, 0.8554, 0.9227], ["O", 0.5537, 0.6072, 0.409], ["O", 0.5732, 0.3681, 0.7813], ["O", 0.0643, 0.3199, 0.6255], ["O", 0.5708, 0.2443, 0.3923], ["O", 0.0241, 0.9624, 0.6078], ["O", 0.7615, 0.6386, 0.4543], ["O", 0.2714, 0.6231, 0.7515], ["Ga", 0.7492, 0.958, 0.3938], ["Ga", 0.2739, 0.1664, 0.3332], ["Ga", 0.0384, 0.0551, 0.7446], ["Ga", 0.3451, 0.6287, 0.6157], ["Si", 0.0009, 0.8966, 0.8454], ["O", 0.7029, 0.8485, 0.5287], ["O", 0.2037, 0.8878, 0.6188], ["Ga", 0.1012, 0.4946, 0.761], ["O", 0.06, 0.1024, 0.48], ["Ga", 0.548, 0.2046, 0.2645], ["O", 0.5729, 0.8641, 0.2522], ["O", 0.1797, 0.4944, 0.8275], ["Ga", 0.851, 0.836, 0.3013], ["O", 0.0226, 0.6213, 0.4295], ["Ga", 0.5193, 0.743, 0.5099], ["O", 0.1399, 0.0076, 0.8606], ["Ga", 0.6896, 0.6551, 0.7699], ["Ga", 0.8397, 0.2443, 0.326], ["O", 0.4242, 0.758, 0.4626], ["O", 0.3408, 0.499, 0.6546], ["Ga", 0.5627, 0.0972, 0.4191], ["Ga", 0.4748, 0.4284, 0.8128], ["O", 0.0091, 0.6986, 0.5856], ["O", 0.6129, 0.6163, 0.7037], ["O", 0.6872, 0.2179, 0.3002], ["O", 0.6222, 0.3859, 0.2832], ["O", 0.9182, 0.3331, 0.4475], ["O", 0.4623, 0.9815, 0.3643], ["Si", 0.6351, 0.8914, 0.7857], ["O", 0.8404, 0.8292, 0.6781], ["Ga", 0.6636, 0.7823, 0.6869], ["O", 0.5925, 0.5891, 0.8245], ["Si", 0.0633, 0.9095, 0.3664], ["Ga", 0.9613, 0.8195, 0.7147], ["O", 0.4957, 0.9877, 0.6467], ["Ga", 0.4481, 0.2388, 0.4404], ["Ga", 0.9673, 0.9416, 0.4543], ["O", 0.0878, 0.3424, 0.7396], ["Ga", 0.6835, 0.3539, 0.3456], ["Si", 0.1967, 0.4492, 0.5095], ["O", 0.5987, 0.2621, 0.5907], ["O", 0.1761, 0.2276, 0.3113], ["Ga", 0.0608, 0.863, 0.5646], ["O", 0.4362, 0.0206, 0.5498], ["Si", 0.8729, 0.4017, 0.6706], ["O", 0.8447, 0.385, 0.3586], ["Ga", 0.6488, 0.5466, 0.2961], ["O", 0.6492, 0.2079, 0.4815], ["Ga", 0.887, 0.97, 0.6358], ["Ga", 0.5362, 0.2111, 0.8066], ["Ga", 0.4381, 0.5769, 0.3612], ["O", 0.1625, 0.1801, 0.7828], ["O", 0.6391, 0.2229, 0.8559], ["O", 0.3938, 0.1503, 0.2979], ["O", 0.6902, 0.8093, 0.7585], ["O", 0.2113, 0.9889, 0.348], ["O", 0.6363, 0.9814, 0.7419], ["Ga", 0.1554, 0.4147, 0.3163], ["Ga", 0.2244, 0.3164, 0.7398], ["O", 0.9956, 0.2807, 0.2997], ["O", 0.1033, 0.5119, 0.3563], ["O", 0.4647, 0.9692, 0.864], ["Ga", 0.2592, 0.1474, 0.8305], ["O", 0.9885, 0.7606, 0.8501], ["Ga", 0.4616, 0.4824, 0.6891], ["Ga", 0.1982, 0.1463, 0.5209], ["O", 0.7071, 0.9039, 0.6384], ["O", 0.9299, 0.8042, 0.5108], ["Ga", 0.9751, 0.211, 0.46], ["O", 0.292, 0.4108, 0.4787], ["O", 0.8395, 0.2572, 0.6738], ["O", 0.1672, 0.5365, 0.4756], ["O", 0.7282, 0.9722, 0.8311], ["O", 0.4063, 0.0676, 0.4487], ["O", 0.6819, 0.5095, 0.3668], ["O", 0.2548, 0.5634, 0.2821], ["Ga", 0.2379, 0.6642, 0.3298], ["O", 0.6451, 0.0111, 0.5582], ["Ga", 0.7607, 0.9021, 0.8849], ["Ga", 0.6091, 0.341, 0.7158], ["O", 0.9008, 0.9, 0.8853], ["O", 0.4548, 0.7338, 0.3477], ["Ga", 0.4477, 0.4304, 0.5121], ["Ga", 0.2399, 0.3235, 0.4145], ["H", 0.5286, 0.9913, 0.2613], ["H", 0.4957, 0.818, 0.2328], ["H", 0.901, 0.027, 0.2518], ["H", 0.2653, 0.8024, 0.2572], ["H", 0.6012, 0.1388, 0.8703], ["H", 0.0255, 0.5673, 0.9266], ["H", 0.2879, 0.6758, 0.9108], ["H", 0.1317, 0.4829, 0.8584]]}, "definitions": "The barrier for holes is the channel's valence edge less the insulator's, and that for electrons is the insulator's conduction edge less the channel's. By our own rule, the glass's valence edge passes over one filled level for every 20 anions, which in oxides usually puts it 0.2 to 0.7 eV under the highest, and with nitrogen can put it further. Its conduction edge passes over up to as many empty levels that are spread over fewer than ten atoms.", "run_times": ["r²SCAN and HSE06 on the channel in our DFT code, 2 runs (3 to 12 atoms): 17 to 235 s each on 16 vCPUs (AMD EPYC, Intel Xeon).", "melt, quench and vibrations of the glass with PET-MAD, 6 runs (125 atoms): 2,671 to 3,158 s each on 4 vCPUs (AMD EPYC).", "r²SCAN relaxation of the glass in our DFT code, 6 runs (125 atoms): 157 to 601 s each on 16 vCPUs (AMD EPYC, Intel Xeon).", "levels of the glass in our DFT code, once with HSE06 and twice with dielectric-dependent PBE0, 6 runs (125 atoms): 372 to 672 s each on 16 vCPUs (AMD EPYC).", "melt and quench of the film with PET-MAD, 16 runs (183 atoms): 2,686 to 5,617 s each on 4 vCPUs (AMD EPYC).", "relaxation of the sheet on the film with PET-MAD and D3, 16 runs (219 atoms): 542 to 863 s each on 4 vCPUs (AMD EPYC).", "r²SCAN+rVV10 relaxation of the stack in our DFT code, 16 runs (219 atoms): 113 to 386 s each on 16 vCPUs (AMD EPYC, Intel Xeon)."]}